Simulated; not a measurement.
{"formula": "HgCdTeSe", "space_group": "R3m", "property": "point defect", "of": {"defect": "Li on Hg's site"}, "method": {"name": "HSE06 supercell at one k-point, with the atoms held where r²SCAN+rVV10 left them after a search in PBEsol, and corrected for its size", "program": "VASP 6.6.1, with our DFT code for the band gap and the permittivities, and pydefect 0.10.1 for the correction", "known_error": "Only two deep acceptors' levels were checked, which were 0.06 and 0.13 eV deeper than measured; those tests had no host whose gap r²SCAN closes."}, "notes": ["Charges from +1 to −1 were calculated, in a supercell of 48 atoms whose images lie 11.8 Å apart. There, at one mean-value k-point, away from Γ, VASP relaxed ten defect structures with PBEsol, and then, with r²SCAN+rVV10, the best at each charge that the defect held. A relaxation stops, often at its first step in the second functional, once it is predicted to gain under 4 meV more in the first or 8 meV in the second, and that gain is counted. One that runs out of steps may have up to 50 meV left. The size correction (after Kumagai and Oba) uses a static permittivity of 13.4 to 15.1 by axis, from our DFT code's perturbation theory with r²SCAN. That functional gives this crystal next to no gap, so the permittivity is a rough one, from a coarse k-mesh that avoids the points of high symmetry.", "A shallow level's depth isn't the hybrid's own, since the model takes its mass and permittivity from the study in r²SCAN."], "caution": "Some of these results are doubtful; see the notes after them.", "values": {"host_band_gap_eV": 0.4, "stable_charges": [0, -1], "transition_levels": [{"charges": "0/-1", "above_valence_band_eV": 0.03, "below_conduction_band_eV": 0.38, "kind": "shallow acceptor"}]}, "structure": {"cell": {"a": 4.474, "c": 21.856}, "sites": [["Hg", "3a", 0, 0, 0], ["Cd", "3a", 0, 0, 0.4892], ["Te", "3a", 0, 0, 0.6189], ["Se", "3a", 0, 0, 0.122]], "relaxed_in": "r²SCAN+rVV10", "starting_structure": "a calculated one from the Alexandria database"}, "ground_state": {"method": "r²SCAN+rVV10", "program": "our DFT code", "energy_above_hull_meV_per_atom": 41, "magnetic_order": "none"}, "notes_on_the_results": {"notes": ["VASP then ran HSE06 on two of the defect's structures and on the perfect cell, with the atoms held. Those are the states that were stable in r²SCAN or might become so, and the hybrid hasn't tested any other charge. The valence-band top is the perfect cell's highest level, moved by r²SCAN's step from its k-point to the true top, and the gap of 0.4 eV is HSE06's by our DFT code. Spin–orbit coupling is left out, and may narrow that gap by up to a few tenths of an eV.", "As the Fermi level rises through the gap, the defect's charge goes from 0 to −1. (0/−1) is shallow: no deeper state of its hole was found, and a hydrogen-like model with a calculated band mass of 0.4 free-electron masses binds it by roughly 0.026 eV. No positive state was found to be stable in the gap.", "Counting from the valence-band top, the study from r²SCAN+rVV10's energies, in the same gap, has (0/−1) shallow, about 0.026 eV from the valence-band top by a hydrogen-like model.", "At a charge of −1, it has 1 Se at 2.44 Å and 3 Te at 2.69 Å, where Hg had 1 Se at 2.67 Å and 3 Te at 2.79 Å, and lies 0.3 Å off the site.", "In HSE06 some of the charge is in a band at a charge of 0, so that state is left out.", "These further numbers aren't settled. A state at a charge of 0 isn't counted, since some of the charge is in a band. If it is counted, then by HSE06's own states, at 0 and −1, (0/−1) lies 0.03 eV inside the valence band. The energy of so spread a hole depends on the cell. At its one k-point, the perfect crystal's highest filled level lies 0.23 eV below the valence-band top, and the hole gains up to 0.09 eV by exchange with itself.", "With so narrow a gap in r²SCAN the bands are far from parabolic, so the band mass is rough, and so is a shallow level's depth. Only the nearest neighbours are listed, so longer bonds may be left out.", "In r²SCAN+rVV10 the crystal's bands meet or nearly do, so its step to the valence-band top is rough.", "The remaining notes are on the crystal's structure and ground state.", "The ground state's bands, in r²SCAN+rVV10, touch or overlap only slightly, and that functional can close a real gap."]}, "run_times": {"this_property": ["Our DFT code, r²SCAN single point, 2 runs (4 atoms): 7 s (108 k-points) and 29 s (1,728 k-points) on 4 vCPUs (AMD EPYC).", "Our DFT code, r²SCAN single point with band energies, 2 runs (4 atoms, 392 k-points): 11 s (bands at 3 k-points) and 26 s (bands at 180 k-points) on 4 vCPUs (AMD EPYC).", "Our DFT code, r²SCAN single point with band energies (4 atoms, 392 k-points, bands at 663 k-points): 16 s on 16 vCPUs (AMD EPYC).", "Our DFT code, HSE06 single point (4 atoms, 108 k-points): 21 s on 16 vCPUs (AMD EPYC).", "Our DFT code, HSE06 single point with band energies (4 atoms, 108 k-points, bands at 3 k-points): 17 s on 16 vCPUs (Intel Xeon 6975P-C).", "Our DFT code, r²SCAN single point with band energies (4 atoms, 196 k-points, bands at 4 k-points): 5 s on 4 vCPUs (Intel Xeon 6975P-C).", "Our DFT code, r²SCAN DFPT permittivity and Born charges with their ground state (4 atoms, 64 k-points): 6.3 min on 4 vCPUs (Intel Xeon Platinum 8124M).", "Our DFT code, r²SCAN DFPT Γ-point phonons with their ground state (4 atoms, 64 k-points): 31 s on one H100 GPU.", "pydefect, finite-size charge corrections, 10 runs: 2 to 3 s each on 4 vCPUs, summing to 23 s.", "Its runs, timed or not, include those on the perfect crystal, and the semilocal search for the defect's structures."]}}